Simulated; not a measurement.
{"formula": "LaRh2SnAs", "space_group": "P4/nmm", "property": "plasma frequency and Fermi velocity", "method": {"name": "r²SCAN", "program": "The DFT code and BoltzTraP2 26.3.1", "known_error": "In our tests on 28 metals, its plasma frequencies missed the measured ones by 13% in the median and were mostly too high, most of all in the magnets Fe and FeSn, at 1.7 and 2.6 times the measured."}, "notes": ["BoltzTraP2 interpolated the bands from 660 irreducible k-points. The sums over the Fermi surface are at 300 K, without spin–orbit coupling. The plasma frequency is Drude's, unscreened. All electrons are taken to have one mean free path λ, which isn't calculated. Correlations that make electrons heavier are left out."], "values": {"plasma_frequency_eV": 3.45, "rms_fermi_velocity_1e5_m_per_s": 4.7, "resistivity_times_mean_free_path_1e-16_ohm_m2": 20.7, "lowest_plasma_frequency_eV": 2.91, "highest_plasma_frequency_eV": 3.69, "resistivity_times_mean_free_path_along_best_axis_1e-16_ohm_m2": 17.5, "resistivity_times_mean_free_path_along_worst_axis_1e-16_ohm_m2": 32.4}, "structure": {"origin_choice": 2, "cell": {"a": 4.508, "c": 10.052}, "sites": [["La", "2c", 0.25, 0.25, 0.27], ["Rh", "2a", 0.75, 0.25, 0], ["Rh", "2c", 0.25, 0.25, 0.6002], ["Sn", "2c", 0.25, 0.25, 0.8647], ["As", "2b", 0.75, 0.25, 0.5]], "relaxed_in": "r²SCAN", "starting_structure": "a calculated one from the Open Quantum Materials Database"}, "ground_state": {"method": "r²SCAN", "program": "dft", "energy_above_hull_meV_per_atom": 36, "magnetic_order": "none"}, "notes_on_the_results": {"notes": ["The plasma frequency is 3.69 eV in the ab plane and 2.91 along c, with a root mean square of 3.45. On their own k-mesh, these sums have 0.42 states per eV and atom at the Fermi level.", "The resistivity times λ is 17.5 × 10⁻¹⁶ Ω m² in the ab plane and 32.4 along c, with a harmonic mean of 20.7."]}, "run_times": {"this_property": ["r²SCAN single point with band energies (10 atoms, 216 k-points, bands at 50 k-points): 19 s on 4 vCPUs (AMD EPYC).", "r²SCAN single point with band energies, 6 runs (10 atoms, 216 k-points): from 9 s (bands at 115 k-points) to 25 s (bands at 660 k-points) on 16 vCPUs (AMD EPYC), summing to 2.0 min.", "BoltzTraP2, band interpolation and Boltzmann transport, 4 runs (10 atoms, 8 bands): from 4 s (50 irreducible k-points) to 5 s (660 irreducible k-points) on 4 vCPUs (AMD EPYC), summing to 18 s.", "Together these used 34 vCPU-minutes."]}}